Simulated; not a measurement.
{"formula": "Y3ZnN", "space_group": "Cmcm", "property": "magnetic ground state among collinear orders", "method": {"name": "r²SCAN", "program": "dft", "known_error": "On metals with no moment on V to Ni or in an f shell in our tests, it told rightly whether a magnet has a net moment or is an antiferromagnet in 4 of 7, gave moments to 7 of 18 that have no magnetic order, and made weak magnets' moments several times too large. Its competing phases and elements may have used any of our builds. Put on one zero, their energies agreed within 0.13 meV per atom in nine of ten, but about one magnetic run in fifty ended in another state."}, "notes": ["The moments are spins alone, and a site's is that within a sphere whose radius is about 0.4 of its atom's shortest bond.", "A label such as Y1 counts that element's sites, in the structure's order.", "r²SCAN can give a metal moments that are too large, or that the real one lacks, and can choose the wrong order."], "caution": "Some of these results are doubtful; see the notes after them.", "structure": {"cell": {"a": 3.582, "b": 12.548, "c": 9.542}, "sites": [["Y", "4c", 0, 0.0582, 0.25], ["Y", "8f", 0, 0.3759, 0.0556], ["Zn", "4c", 0, 0.7459, 0.25], ["N", "4a", 0, 0, 0]], "relaxed_in": "r²SCAN", "starting_structure": "a calculated one from the Alexandria database"}, "values": {"magnetic_order": "ferromagnetic", "kind_of_order_is_decided_in_this_method": false, "net_moment_μB_per_formula_unit": 0.92, "magnetisation_T": 0.1, "site_moments_μB": {"Y1": 0.13, "Y2": 0.06, "Zn": -0.07}, "spin_polarisation_at_fermi_level_percent": -22, "list_of_orders": [{"order": "parallel spins", "energy_meV_per_magnetic_atom": 0}, {"order": "parallel spins on Y1 with the smaller Y1 opposed", "energy_meV_per_magnetic_atom": 14.0}, {"order": "no moments", "energy_meV_per_magnetic_atom": 41}]}, "ground_state": {"method": "r²SCAN", "program": "dft", "energy_above_hull_meV_per_atom": 71}, "notes_on_the_results": {"notes": ["A rougher run with slight opposed spins ended close enough in energy to parallel spins that those may not be the lowest, so the kind of order isn't decided.", "By their coarse meshes of k-points, the list's energies can be several meV off.", "The polarisation is averaged over about 0.1 eV, and is negative since it favours the minority spin.", "The crystal lies 71 meV per atom above another structure of this formula, one from Alexandria in space group Pnma.", "The pairs that N bridges at over 140° are Y–N–Y at 4.99 Å (180°), all parallel.", "This is the lowest state found from six collinear starts. The list's distances and energies, per magnetic atom, are from rougher runs with fewer k-points, on the structure relaxed from parallel spins. With the two compared states relaxed and with the full k-points, the best other state lies 35 meV per magnetic atom higher. Most of the moment lies outside the spheres of the atoms that count as magnetic, so these energies aren't couplings between those atoms' spins. One rougher run, whose opposed spins are slight within the atomic spheres, ended 15.1 meV per magnetic atom above parallel spins, and isn't counted among the other states. So parallel spins may lead by less or not at all. The atoms that count as magnetic here are 1/3 of the Y and all of the Zn."]}}